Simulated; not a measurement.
{"material": "ZrB₂ on β-Ga₂O₃(001)", "family": "contacts to zinc oxide and gallium oxide", "design": {"semiconductor": "beta-Ga2O3", "face": "(001)", "contact": "ZrB2"}, "name": "ZrB₂ on β-Ga₂O₃(001)", "semiconductor": "beta-Ga2O3", "semiconductor_face": "(001)", "contact": "ZrB2", "contact_structure": "AlB₂ type", "contact_space_group": "P6/mmm", "spin": "none, so any magnetic order is left out", "terminating_element": null, "segregated_element": null, "method": "Periodic cells of alternating semiconductor and contact, each with two interfaces and its own orientation of the contact, which takes the strain. The learned potential PET-MAD chose each cell's endings and arrangement. The DFT code then relaxed all but the semiconductor's middle in r²SCAN (PAW, 480 eV). A barrier joins r²SCAN's Fermi level to the bulk's HSE06 band edges through the electrostatic potential in that middle. It and the interface energy are means of the cell's two interfaces. The interface energy is against the bulk semiconductor and the strained contact, whose strain energy is the learned potential's, at the chemical potentials given, which are in the middle of any range that is left free, and against the pure element for any added atoms. That with no reservoir has each cell at the potentials that favour it least, of those that the two crystals allow. A relaxation has settled once its forces are under 0.12 eV/Å and the next step promises under 0.03 eV, or once they are under 0.35 eV/Å and two steps have gained under 0.03 eV.", "check_against_measurements": {"summary": "This method failed its comparison with measurements on such contacts. Against published electron barriers of 28 contacts on ZnO and β-Ga₂O₃, it was 0.57 eV off (root mean square), and 0.28 eV too low on average. The difference between two contacts was 0.75 eV off, which is worse than the 0.25 eV of predicting none, as it makes barriers vary with the metal far more than measured ones do. Compounds and interface energies are unchecked. That comparison came before the search was made to favour stoichiometric faces, and a rerun of most of its cases was still worse than predicting none. The calculated gaps of ZnO and β-Ga₂O₃ are only 2.50 and 4.19 eV, against a measured 3.35 (as quoted in Allen's thesis, University of Canterbury, 2008) and 4.88 (as quoted by Mock et al., Physical Review B 96, 245205, 2017), so hole barriers are probably too low. So these values are this method's, and aren't known to be a real contact's.", "properties": {}}, "notes": ["every interface is clean and at 0 K; the search lets the outer 3 to 4 Å of each crystal mix, which for a reactive metal can take up most or all of the contact, as that may be only 11 Å thick", "the search is short and can miss the lowest arrangement, and the barriers have no image lowering or band bending", "the k-mesh is shifted to leave out the zone's centre, so states at a band's very edge aren't sampled; a negative barrier means that the Fermi level lies in the band, and its size is rough", "in choosing the cells, any more or less O than a stoichiometric face has was priced at whichever end of the semiconductor's range of chemical potentials favours it least"], "caution": "Some of these results are doubtful; see the notes after them.", "electron_barrier_eV": 0.29, "hole_barrier_eV": 3.89, "hse06_band_gap_eV": 4.19, "interface_energy_J_per_m2": 0.97, "interface_energy_with_no_reservoir_J_per_m2": 2.41, "values_are": "means over the cells", "cells_without_a_result": 0, "barrier_standard_error_eV": 0.28, "barrier_standard_error_is": "from these cells' scatter", "chemical_potentials_against_the_elements_eV": {"Ga": -2.61, "O": -1.74, "Zr": -1.6, "B": -0.8}, "cells": [{"contact_face": "(10-10)", "contact_strains_percent": [-1.2, -4.2], "area_angstrom2": 74.5, "formula": "B70Ga64O105Zr42", "electron_barrier_eV": 0.57, "hole_barrier_eV": 3.62, "interface_energy_J_per_m2": -0.17, "rough_electron_barriers_at_the_semiconductors_upper_and_lower_faces_from_the_field_in_its_middle_eV": [0.52, 0.62], "k_mesh": [4, 4, 1], "largest_force_eV_per_angstrom": 0.05, "relaxation_settled": true, "thickest_mixed_layer_angstrom": 0.0, "contact_atoms": 112, "contact_atoms_over_3.6_angstrom_from_the_semiconductors": 78, "structure_from_the_learned_potential": {"lattice_angstrom": [[4.557, 6.128, 0.0], [-7.596, 6.128, 0.0], [2.267, 1.489, 39.861]], "species": ["Zr", "Zr", "Zr", "Zr", "Zr", "Zr", "Zr", "B", "B", "B", "B", "B", "B", "B", "B", "B", "B", "B", "B", "B", "B", "Zr", "Zr", "Zr", "Zr", "Zr", "Zr", "Zr", "O", "O", "O", "O", "O", "O", "O", "O", "O", "O", "Ga", "O", "Ga", "Ga", "Ga", "Ga", "O", "Ga", "Ga", "Ga", "O", "O", "O", "O", "O", "O", "O", "O", "O", "Ga", "Ga", "Ga", "Ga", "O", "O", "O", "O", "Ga", "Ga", "Ga", "Ga", "O", "O", "O", "O", "O", "O", "O", "O", "Ga", "Ga", "Ga", "Ga", "O", "O", "O", "O", "Ga", "Ga", "Ga", "Ga", "O", "O", "O", "O", "O", "O", "O", "O", "Ga", "Ga", "Ga", "Ga", "O", "O", "O", "O", "Ga", "Ga", "Ga", "Ga", "O", "O", "O", "O", "O", "O", "O", "O", "Ga", "Ga", "Ga", "Ga", "O", "O", "O", "O", "Ga", "Ga", "Ga", "Ga", "O", "O", "O", "O", "O", "O", "O", "O", "Ga", "Ga", "Ga", "Ga", "O", "O", "O", "O", "Ga", "Ga", "Ga", "Ga", "O", "O", "O", "O", "O", "O", "O", "O", "Ga", "Ga", "Ga", "Ga", "O", "O", "O", "O", "Ga", "Ga", "Ga", "Ga", "O", "O", "O", "O", "O", "O", "O", "O", "O", "Ga", "Ga", "Ga", "O", "Ga", "Ga", "Ga", "Ga", "Ga", "O", "O", "O", "O", "O", "O", "O", "O", "O", "O", "Zr", "Zr", "Zr", "Zr", "Zr", "Zr", "Zr", "B", "B", "B", "B", "B", "B", "B", "B", "B", "B", "B", "B", "B", "B", "Zr", "Zr", "Zr", "Zr", "Zr", "Zr", "Zr", "B", "B", "B", "B", "B", "B", "B", "B", "B", "B", "B", "B", "B", "B", "Zr", "Zr", "Zr", "Zr", "Zr", "Zr", "Zr", "B", "B", "B", "B", "B", "B", "B", "B", "B", "B", "B", "B", "B", "B", "Zr", "Zr", "Zr", "Zr", "Zr", "Zr", "Zr", "B", "B", "B", "B", "B", "B", "B", "B", "B", "B", "B", "B", "B", "B"], "cartesian_positions_angstrom": [[-4.513, 8.214, -15.833], [-3.025, 5.57, -15.81], [1.548, 4.706, -15.808], [-1.51, 9.952, -15.795], [-0.01, 0.321, -15.792], [-1.528, 2.945, -15.785], [0.019, 7.309, -15.785], [0.762, 2.528, -14.917], [-5.318, 6.037, -14.903], [-2.236, 7.736, -14.882], [-3.746, 10.386, -14.86], [-3.821, 3.387, -14.843], [-0.747, 5.122, -14.845], [2.287, 6.876, -14.831], [0.028, 3.814, -14.092], [-6.06, 7.375, -14.094], [-2.978, 9.024, -14.08], [-4.591, 4.765, -14.054], [3.075, 5.579, -14.006], [-1.502, 6.42, -13.982], [1.512, 8.164, -13.971], [2.448, 3.422, -13.007], [-2.426, 4.227, -12.948], [-0.714, 8.643, -12.928], [-3.722, 6.881, -12.928], [-0.859, 1.647, -12.831], [0.763, 5.876, -12.811], [-2.229, 11.363, -12.742], [-6.055, 7.471, -12.613], [-3.433, 10.096, -11.704], [-4.118, 3.624, -11.661], [-1.29, 3.315, -11.584], [1.418, 4.302, -11.503], [-3.078, 6.271, -10.989], [3.119, 6.641, -10.915], [0.034, 6.515, -10.916], [-6.118, 5.803, -10.714], [-1.537, 8.481, -10.172], [-3.098, 9.43, -10.037], [-4.604, 8.347, -10.058], [1.542, 3.35, -9.954], [0.063, 9.39, -9.924], [-1.428, 3.118, -9.791], [-1.524, 6.547, -9.684], [0.167, 2.233, -9.691], [1.575, 6.555, -9.632], [-4.601, 6.445, -9.622], [0.022, 0.328, -9.574], [1.542, 8.424, -9.525], [-1.484, 4.715, -8.888], [1.542, 4.773, -8.809], [-3.12, 10.766, -8.797], [-4.502, 4.669, -8.778], [-3.025, 6.761, -8.259], [-0.049, 6.76, -8.181], [-6.052, 6.676, -8.139], [3.088, 6.734, -8.126], [-0.005, 4.928, -7.393], [-3.026, 4.886, -7.39], [3.034, 4.878, -7.374], [-1.508, 10.99, -7.364], [-1.513, 9.056, -7.246], [-4.584, 9.046, -7.23], [-0.012, 2.979, -7.13], [-3.024, 2.975, -7.026], [-3.046, 8.064, -6.859], [-6.099, 8.052, -6.832], [0.008, 8.065, -6.82], [-1.514, 1.935, -6.788], [-3.032, 11.323, -6.26], [-4.546, 5.246, -6.257], [1.516, 5.245, -6.258], [-1.525, 5.266, -6.267], [-0.008, 7.614, -5.054], [-1.512, 1.459, -5.035], [-3.04, 7.642, -5.082], [-6.08, 7.618, -5.06], [-3.038, 10.878, -4.484], [-4.557, 4.751, -4.484], [1.519, 4.751, -4.484], [-1.519, 4.751, -4.484], [0.0, 3.757, -4.196], [-4.557, 9.885, -4.196], [-3.038, 3.757, -4.196], [-1.519, 9.885, -4.196], [0.0, 1.848, -3.866], [-4.557, 7.976, -3.866], [1.519, 7.976, -3.866], [-1.519, 7.976, -3.866], [-3.038, 12.213, -3.178], [-4.557, 6.085, -3.178], [1.519, 6.085, -3.178], [-1.519, 6.085, -3.178], [0.0, 8.141, -2.462], [-1.519, 2.013, -2.462], [-3.038, 8.141, -2.462], [-6.076, 8.141, -2.462], [0.0, 6.251, -1.775], [3.038, 6.251, -1.775], [-3.038, 6.251, -1.775], [-6.076, 6.251, -1.775], [0.0, 4.341, -1.445], [3.038, 4.341, -1.445], [-3.038, 4.341, -1.445], [-1.519, 10.469, -1.445], [0.0, 9.476, -1.156], [-1.519, 3.348, -1.156], [-3.038, 9.476, -1.156], [1.519, 3.348, -1.156], [0.0, 0.476, -0.616], [-4.557, 6.604, -0.616], [1.519, 6.604, -0.616], [-1.519, 6.604, -0.616], [0.0, 9.008, 0.616], [-1.519, 2.88, 0.616], [-3.038, 9.008, 0.616], [1.519, 2.88, 0.616], [0.0, 0.008, 1.156], [-4.557, 6.136, 1.156], [1.519, 6.136, 1.156], [-1.519, 6.136, 1.156], [0.0, 5.143, 1.445], [3.038, 5.143, 1.445], [-3.038, 5.143, 1.445], [-6.076, 5.143, 1.445], [0.0, 3.233, 1.775], [-4.557, 9.361, 1.775], [-3.038, 3.233, 1.775], [-1.519, 9.361, 1.775], [0.0, 1.343, 2.462], [-4.557, 7.471, 2.462], [1.519, 7.471, 2.462], [-1.519, 7.471, 2.462], [0.0, 9.527, 3.178], [-1.519, 3.399, 3.178], [-3.038, 9.527, 3.178], [1.519, 3.399, 3.178], [0.0, 7.636, 3.866], [-1.519, 1.509, 3.866], [-3.038, 7.636, 3.866], [-6.076, 7.636, 3.866], [0.0, 5.727, 4.196], [3.038, 5.727, 4.196], [-3.038, 5.727, 4.196], [-6.076, 5.727, 4.196], [-4.557, 4.734, 4.484], [-1.519, 4.734, 4.484], [-3.038, 10.861, 4.484], [1.519, 4.734, 4.484], [-0.001, 1.866, 5.068], [-4.564, 8.026, 5.037], [1.522, 7.97, 5.082], [-1.511, 7.998, 5.056], [-4.55, 4.216, 6.264], [-1.526, 4.245, 6.263], [-3.037, 10.366, 6.256], [1.51, 4.295, 6.266], [-4.562, 7.55, 6.789], [-1.526, 7.548, 6.82], [0.019, 1.431, 6.84], [1.528, 7.548, 6.855], [-3.05, 6.507, 7.029], [-6.066, 6.502, 7.115], [3.06, 6.558, 7.251], [-0.004, 6.56, 7.255], [-0.01, 4.623, 7.376], [3.039, 4.594, 7.375], [-1.513, 10.686, 7.381], [-3.048, 4.597, 7.388], [-4.603, 8.882, 8.123], [-0.028, 2.806, 8.158], [-1.466, 8.86, 8.177], [-3.044, 2.73, 8.244], [-1.542, 4.813, 8.803], [-3.065, 10.844, 8.801], [1.557, 4.827, 8.825], [-4.584, 4.776, 8.877], [-3.046, 7.193, 9.516], [-1.479, 3.033, 9.618], [1.496, 3.025, 9.615], [-3.083, 9.062, 9.624], [-6.22, 7.251, 9.653], [0.006, 9.08, 9.678], [-4.629, 6.366, 9.787], [-1.568, 6.238, 9.928], [-0.005, 0.015, 9.93], [1.592, 6.208, 10.02], [3.105, 7.273, 10.068], [0.03, 7.149, 10.176], [0.014, 3.5, 10.864], [-4.613, 8.994, 10.899], [-1.549, 9.115, 10.91], [-3.003, 3.229, 10.937], [-2.878, 11.377, 11.5], [-4.771, 6.22, 11.577], [1.964, 5.49, 11.641], [-1.919, 5.869, 11.665], [0.704, 4.365, 12.785], [-2.249, 9.799, 12.81], [-5.204, 7.928, 12.811], [-2.331, 2.71, 12.886], [-0.8, 7.051, 12.914], [3.627, 6.12, 12.959], [-3.648, 5.342, 12.961], [0.003, 2.213, 13.945], [-3.014, 7.538, 13.956], [0.003, 9.269, 13.964], [-4.568, 10.121, 13.992], [1.463, 6.666, 14.038], [-1.479, 4.82, 14.06], [-6.075, 5.744, 14.07], [-6.832, 7.058, 14.803], [-3.792, 8.825, 14.816], [-5.306, 4.443, 14.827], [2.242, 5.314, 14.836], [-2.247, 6.187, 14.836], [-0.739, 3.528, 14.848], [0.736, 7.958, 14.856], [1.52, 3.112, 15.752], [-4.548, 6.63, 15.759], [-1.523, 8.39, 15.767], [-0.001, 5.746, 15.772], [-3.044, 11.006, 15.773], [-1.525, 1.37, 15.777], [-3.031, 4.0, 15.787], [0.752, 7.946, 16.728], [-2.27, 6.195, 16.721], [-5.313, 4.436, 16.728], [-3.798, 8.814, 16.716], [-6.834, 7.066, 16.723], [2.27, 5.309, 16.719], [-0.75, 3.55, 16.727], [-0.001, 9.254, 17.624], [-3.036, 7.504, 17.614], [-6.074, 5.752, 17.611], [-4.56, 10.126, 17.612], [0.005, 2.245, 17.62], [1.514, 6.624, 17.617], [-1.513, 4.874, 17.617], [-2.279, 9.692, 18.541], [-5.315, 7.939, 18.538], [3.798, 6.187, 18.535], [0.76, 4.435, 18.543], [-2.277, 2.685, 18.538], [-0.762, 7.066, 18.544], [-3.795, 5.316, 18.54], [0.002, 9.253, 19.466], [-3.038, 7.503, 19.464], [-6.074, 5.752, 19.463], [-4.558, 10.127, 19.463], [0.002, 2.248, 19.466], [1.518, 6.625, 19.463], [-1.517, 4.875, 19.465], [-5.313, 4.438, 20.368], [-3.799, 8.816, 20.368], [-6.833, 7.065, 20.368], [2.278, 5.311, 20.37], [-0.759, 3.561, 20.371], [0.762, 7.937, 20.367], [-2.279, 6.189, 20.372], [-3.035, 11.005, 21.29], [1.516, 3.126, 21.29], [-1.517, 1.371, 21.29], [-0.002, 5.748, 21.294], [-3.033, 3.997, 21.288], [-1.517, 8.377, 21.291], [-4.556, 6.629, 21.287], [-5.304, 4.44, 22.213], [-3.801, 8.817, 22.211], [-6.832, 7.065, 22.217], [2.278, 5.311, 22.219], [-0.763, 3.559, 22.224], [0.767, 7.935, 22.21], [-2.284, 6.188, 22.223], [-6.063, 5.755, 23.108], [-4.559, 10.126, 23.11], [0.0, 2.25, 23.117], [1.52, 6.625, 23.109], [-1.53, 4.869, 23.122], [0.018, 9.241, 23.102], [-3.048, 7.513, 23.115]]}, "structure_relaxed_in_r2scan": {"lattice_angstrom": [[4.557, 6.128, 0.0], [-7.596, 6.128, 0.0], [2.26, 1.462, 39.945]], "species": ["Zr", "Zr", "Zr", "Zr", "Zr", "Zr", "Zr", "B", "B", "B", "B", "B", "B", "B", "B", "B", "B", "B", "B", "B", "B", "Zr", "Zr", "Zr", "Zr", "Zr", "Zr", "Zr", "O", "O", "O", "O", "O", "O", "O", "O", "O", "O", "Ga", "O", "Ga", "Ga", "Ga", "Ga", "O", "Ga", "Ga", "Ga", "O", "O", "O", "O", "O", "O", "O", "O", "O", "Ga", "Ga", "Ga", "Ga", "O", "O", "O", "O", "Ga", "Ga", "Ga", "Ga", "O", "O", "O", "O", "O", "O", "O", "O", "Ga", "Ga", "Ga", "Ga", "O", "O", "O", "O", "Ga", "Ga", "Ga", "Ga", "O", "O", "O", "O", "O", "O", "O", "O", "Ga", "Ga", "Ga", "Ga", "O", "O", "O", "O", "Ga", "Ga", "Ga", "Ga", "O", "O", "O", "O", "O", "O", "O", "O", "Ga", "Ga", "Ga", "Ga", "O", "O", "O", "O", "Ga", "Ga", "Ga", "Ga", "O", "O", "O", "O", "O", "O", "O", "O", "Ga", "Ga", "Ga", "Ga", "O", "O", "O", "O", "Ga", "Ga", "Ga", "Ga", "O", "O", "O", "O", "O", "O", "O", "O", "Ga", "Ga", "Ga", "Ga", "O", "O", "O", "O", "Ga", "Ga", "Ga", "Ga", "O", "O", "O", "O", "O", "O", "O", "O", "O", "Ga", "Ga", "Ga", "O", "Ga", "Ga", "Ga", "Ga", "Ga", "O", "O", "O", "O", "O", "O", "O", "O", "O", "O", "Zr", "Zr", "Zr", "Zr", "Zr", "Zr", "Zr", "B", "B", "B", "B", "B", "B", "B", "B", "B", "B", "B", "B", "B", "B", "Zr", "Zr", "Zr", "Zr", "Zr", "Zr", "Zr", "B", "B", "B", "B", "B", "B", "B", "B", "B", "B", "B", "B", "B", "B", "Zr", "Zr", "Zr", "Zr", "Zr", "Zr", "Zr", "B", "B", "B", "B", "B", "B", "B", "B", "B", "B", "B", "B", "B", "B", "Zr", "Zr", "Zr", "Zr", "Zr", "Zr", "Zr", "B", "B", "B", "B", "B", "B", "B", "B", "B", "B", "B", "B", "B", "B"], "cartesian_positions_angstrom": [[-4.516, 8.228, -15.846], [-3.018, 5.588, -15.824], [1.549, 4.724, -15.828], [-1.508, 9.967, -15.823], [-0.005, 0.339, -15.806], [-1.516, 2.966, -15.806], [0.021, 7.325, -15.788], [0.772, 2.547, -14.948], [-5.313, 6.048, -14.937], [-2.245, 7.747, -14.906], [-3.745, 10.404, -14.87], [-3.819, 3.407, -14.867], [-0.737, 5.141, -14.869], [2.292, 6.9, -14.85], [0.036, 3.833, -14.085], [-6.053, 7.39, -14.12], [-2.979, 9.033, -14.077], [-4.6, 4.778, -14.065], [3.081, 5.607, -14.008], [-1.495, 6.437, -13.985], [1.507, 8.19, -13.994], [2.438, 3.438, -13.029], [-2.451, 4.239, -12.953], [-0.708, 8.677, -12.972], [-3.72, 6.893, -12.946], [-0.823, 1.692, -12.862], [0.76, 5.878, -12.829], [-2.231, 11.374, -12.76], [-6.048, 7.45, -12.646], [-3.424, 10.124, -11.679], [-4.108, 3.628, -11.648], [-1.274, 3.355, -11.582], [1.449, 4.326, -11.49], [-3.082, 6.286, -10.948], [3.125, 6.681, -10.86], [0.041, 6.502, -10.882], [-6.124, 5.841, -10.692], [-1.54, 8.482, -10.129], [-3.097, 9.442, -10.036], [-4.605, 8.365, -9.996], [1.541, 3.369, -9.959], [0.062, 9.387, -9.93], [-1.445, 3.115, -9.813], [-1.525, 6.545, -9.696], [0.164, 2.267, -9.633], [1.578, 6.557, -9.664], [-4.597, 6.451, -9.646], [0.026, 0.354, -9.572], [1.532, 8.425, -9.48], [-1.496, 4.708, -8.862], [1.542, 4.787, -8.785], [-3.107, 10.774, -8.77], [-4.509, 4.67, -8.766], [-3.028, 6.755, -8.222], [-0.069, 6.76, -8.147], [-6.048, 6.687, -8.115], [3.101, 6.738, -8.084], [-0.008, 4.941, -7.401], [-3.027, 4.897, -7.403], [3.037, 4.899, -7.375], [-1.509, 11.001, -7.378], [-1.516, 9.068, -7.182], [-4.578, 9.066, -7.161], [-0.007, 2.999, -7.063], [-3.028, 2.989, -6.975], [-3.046, 8.065, -6.859], [-6.098, 8.063, -6.836], [0.011, 8.072, -6.822], [-1.514, 1.951, -6.788], [-3.027, 11.335, -6.239], [-4.548, 5.248, -6.241], [1.515, 5.255, -6.239], [-1.528, 5.263, -6.248], [-0.007, 7.63, -5.033], [-1.513, 1.481, -5.015], [-3.039, 7.652, -5.058], [-6.079, 7.635, -5.04], [-3.038, 10.878, -4.484], [-4.557, 4.751, -4.484], [1.519, 4.751, -4.484], [-1.519, 4.751, -4.484], [0.0, 3.757, -4.196], [-4.557, 9.885, -4.196], [-3.038, 3.757, -4.196], [-1.519, 9.885, -4.196], [0.0, 1.848, -3.866], [-4.557, 7.976, -3.866], [1.519, 7.976, -3.866], [-1.519, 7.976, -3.866], [-3.038, 12.213, -3.178], [-4.557, 6.085, -3.178], [1.519, 6.085, -3.178], [-1.519, 6.085, -3.178], [0.0, 8.141, -2.462], [-1.519, 2.013, -2.462], [-3.038, 8.141, -2.462], [-6.076, 8.141, -2.462], [0.0, 6.251, -1.775], [3.038, 6.251, -1.775], [-3.038, 6.251, -1.775], [-6.076, 6.251, -1.775], [0.0, 4.341, -1.445], [3.038, 4.341, -1.445], [-3.038, 4.341, -1.445], [-1.519, 10.469, -1.445], [0.0, 9.476, -1.156], [-1.519, 3.348, -1.156], [-3.038, 9.476, -1.156], [1.519, 3.348, -1.156], [0.0, 0.476, -0.616], [-4.557, 6.604, -0.616], [1.519, 6.604, -0.616], [-1.519, 6.604, -0.616], [0.0, 9.008, 0.616], [-1.519, 2.88, 0.616], [-3.038, 9.008, 0.616], [1.519, 2.88, 0.616], [0.0, 0.008, 1.156], [-4.557, 6.136, 1.156], [1.519, 6.136, 1.156], [-1.519, 6.136, 1.156], [0.0, 5.143, 1.445], [3.038, 5.143, 1.445], [-3.038, 5.143, 1.445], [-6.076, 5.143, 1.445], [0.0, 3.233, 1.775], [-4.557, 9.361, 1.775], [-3.038, 3.233, 1.775], [-1.519, 9.361, 1.775], [0.0, 1.343, 2.462], [-4.557, 7.471, 2.462], [1.519, 7.471, 2.462], [-1.519, 7.471, 2.462], [0.0, 9.527, 3.178], [-1.519, 3.399, 3.178], [-3.038, 9.527, 3.178], [1.519, 3.399, 3.178], [0.0, 7.636, 3.866], [-1.519, 1.509, 3.866], [-3.038, 7.636, 3.866], [-6.076, 7.636, 3.866], [0.0, 5.727, 4.196], [3.038, 5.727, 4.196], [-3.038, 5.727, 4.196], [-6.076, 5.727, 4.196], [-4.557, 4.734, 4.484], [-1.519, 4.734, 4.484], [-3.038, 10.861, 4.484], [1.519, 4.734, 4.484], [-0.001, 1.849, 5.046], [-4.563, 8.006, 5.014], [1.521, 7.958, 5.058], [-1.512, 7.982, 5.033], [-4.544, 4.22, 6.245], [-1.526, 4.242, 6.246], [-3.036, 10.36, 6.236], [1.506, 4.284, 6.244], [-4.561, 7.537, 6.788], [-1.53, 7.544, 6.822], [0.018, 1.424, 6.843], [1.526, 7.547, 6.855], [-3.046, 6.493, 6.97], [-6.071, 6.488, 7.049], [3.055, 6.542, 7.182], [-0.004, 6.547, 7.19], [-0.009, 4.611, 7.387], [3.037, 4.576, 7.378], [-1.509, 10.678, 7.388], [-3.046, 4.587, 7.404], [-4.615, 8.879, 8.081], [-0.035, 2.797, 8.132], [-1.443, 8.865, 8.141], [-3.042, 2.731, 8.211], [-1.537, 4.814, 8.789], [-3.06, 10.834, 8.776], [1.55, 4.823, 8.795], [-4.575, 4.789, 8.848], [-3.039, 7.203, 9.454], [-1.474, 3.034, 9.651], [1.49, 3.009, 9.616], [-3.082, 9.067, 9.654], [-6.218, 7.23, 9.594], [0.015, 9.085, 9.686], [-4.614, 6.378, 9.8], [-1.572, 6.25, 9.922], [-0.0, 0.005, 9.932], [1.592, 6.191, 10.027], [3.104, 7.259, 10.019], [0.034, 7.146, 10.131], [0.03, 3.478, 10.837], [-4.616, 8.953, 10.852], [-1.546, 9.129, 10.873], [-2.996, 3.223, 10.912], [-2.899, 11.355, 11.483], [-4.789, 6.2, 11.569], [1.977, 5.442, 11.613], [-1.956, 5.886, 11.637], [0.724, 4.373, 12.83], [-2.23, 9.813, 12.824], [-5.204, 7.908, 12.831], [-2.33, 2.692, 12.907], [-0.817, 7.021, 12.943], [3.622, 6.103, 12.971], [-3.633, 5.33, 12.957], [-0.005, 2.195, 13.946], [-3.018, 7.519, 13.976], [0.0, 9.259, 13.967], [-4.574, 10.11, 13.999], [1.459, 6.659, 14.036], [-1.472, 4.816, 14.058], [-6.083, 5.731, 14.057], [-6.84, 7.044, 14.83], [-3.794, 8.812, 14.83], [-5.314, 4.43, 14.85], [2.238, 5.303, 14.85], [-2.252, 6.174, 14.851], [-0.746, 3.513, 14.858], [0.744, 7.95, 14.871], [1.521, 3.099, 15.762], [-4.56, 6.616, 15.767], [-1.522, 8.379, 15.769], [-0.005, 5.732, 15.791], [-3.043, 10.993, 15.784], [-1.526, 1.358, 15.79], [-3.033, 3.984, 15.79], [0.751, 7.935, 16.742], [-2.277, 6.181, 16.74], [-5.316, 4.424, 16.742], [-3.802, 8.801, 16.738], [-6.838, 7.055, 16.738], [2.271, 5.298, 16.74], [-0.753, 3.536, 16.741], [-0.004, 9.243, 17.65], [-3.04, 7.491, 17.639], [-6.076, 5.74, 17.633], [-4.563, 10.114, 17.636], [0.003, 2.234, 17.647], [1.512, 6.615, 17.64], [-1.516, 4.861, 17.638], [-2.281, 9.679, 18.572], [-5.319, 7.926, 18.571], [3.796, 6.176, 18.572], [0.759, 4.423, 18.574], [-2.278, 2.674, 18.576], [-0.763, 7.053, 18.576], [-3.799, 5.302, 18.57], [-0.003, 9.24, 19.5], [-3.041, 7.49, 19.499], [-6.077, 5.74, 19.502], [-4.561, 10.115, 19.499], [0.001, 2.237, 19.503], [1.516, 6.614, 19.5], [-1.519, 4.863, 19.502], [-5.315, 4.426, 20.409], [-3.802, 8.803, 20.407], [-6.837, 7.054, 20.41], [2.277, 5.302, 20.41], [-0.761, 3.552, 20.411], [0.76, 7.926, 20.409], [-2.284, 6.177, 20.412], [-3.039, 10.993, 21.336], [1.516, 3.115, 21.341], [-1.519, 1.363, 21.341], [-0.004, 5.738, 21.343], [-3.037, 3.984, 21.34], [-1.519, 8.366, 21.335], [-4.561, 6.616, 21.34], [-5.307, 4.426, 22.266], [-3.802, 8.805, 22.256], [-6.836, 7.056, 22.271], [2.275, 5.303, 22.276], [-0.764, 3.551, 22.276], [0.763, 7.922, 22.262], [-2.286, 6.178, 22.278], [-6.073, 5.743, 23.167], [-4.562, 10.114, 23.169], [-0.001, 2.242, 23.175], [1.518, 6.614, 23.174], [-1.53, 4.86, 23.181], [0.011, 9.229, 23.165], [-3.049, 7.502, 23.174]]}}, {"contact_face": "(10-11)", "contact_strains_percent": [2.6, -4.2], "area_angstrom2": 55.9, "formula": "B48Ga48O72Zr24", "electron_barrier_eV": 0.02, "hole_barrier_eV": 4.17, "interface_energy_J_per_m2": 2.11, "k_mesh": [4, 4, 1], "largest_force_eV_per_angstrom": 0.084, "relaxation_settled": true, "thickest_mixed_layer_angstrom": 0.0, "contact_atoms": 72, "contact_atoms_over_3.6_angstrom_from_the_semiconductors": 48, "structure_from_the_learned_potential": {"lattice_angstrom": [[-1.519, 6.128, 0.0], [-9.115, 0.0, 0.0], [4.206, -1.673, 35.977]], "species": ["B", "B", "B", "B", "Zr", "Zr", "Zr", "Zr", "B", "B", "B", "B", "B", "B", "B", "B", "Zr", "Zr", "Zr", "Zr", "B", "B", "B", "B", "O", "O", "O", "Ga", "Ga", "Ga", "O", "O", "O", "Ga", "Ga", "Ga", "O", "O", "O", "O", "O", "O", "Ga", "Ga", "Ga", "O", "O", "O", "Ga", "Ga", "Ga", "O", "O", "O", "O", "O", "O", "Ga", "Ga", "Ga", "O", "O", "O", "Ga", "Ga", "Ga", "O", "O", "O", "O", "O", "O", "Ga", "Ga", "Ga", "O", "O", "O", "Ga", "Ga", "Ga", "O", "O", "O", "O", "O", "O", "Ga", "Ga", "Ga", "O", "O", "O", "Ga", "Ga", "Ga", "O", "O", "O", "O", "O", "O", "Ga", "Ga", "Ga", "O", "O", "O", "Ga", "Ga", "Ga", "O", "O", "O", "O", "O", "O", "Ga", "Ga", "Ga", "O", "O", "O", "Ga", "Ga", "Ga", "O", "O", "O", "O", "O", "O", "Ga", "Ga", "Ga", "O", "O", "O", "Ga", "Ga", "Ga", "O", "O", "O", "B", "B", "B", "B", "Zr", "Zr", "Zr", "Zr", "B", "B", "B", "B", "B", "B", "B", "B", "Zr", "Zr", "Zr", "Zr", "B", "B", "B", "B", "B", "B", "B", "B", "Zr", "Zr", "Zr", "Zr", "B", "B", "B", "B", "B", "B", "B", "B", "Zr", "Zr", "Zr", "Zr", "B", "B", "B", "B"], "cartesian_positions_angstrom": [[-8.813, 6.026, -15.088], [-3.487, 2.944, -15.078], [-0.83, 1.419, -15.07], [-6.156, 4.474, -15.048], [-1.087, 3.86, -14.759], [-4.878, 0.792, -14.736], [-3.731, 5.392, -14.74], [-7.537, 2.352, -14.729], [-2.455, 1.705, -14.368], [-8.919, 0.196, -14.365], [-7.8, 4.801, -14.362], [-5.102, 3.235, -14.341], [-1.934, 5.345, -12.97], [-3.058, 0.763, -12.971], [-8.435, 3.845, -12.921], [-5.73, 2.261, -12.868], [-3.332, 3.162, -12.57], [-6.005, 4.699, -12.518], [-7.189, 0.143, -12.498], [-0.665, 1.643, -12.441], [-7.332, 2.669, -12.323], [-10.078, 4.114, -12.308], [-4.62, 1.034, -12.215], [-3.466, 5.759, -12.148], [-4.724, 0.25, -10.95], [-1.597, 0.214, -10.811], [-7.61, 0.159, -10.532], [-1.48, 3.565, -10.303], [-7.506, 3.221, -10.271], [-4.708, 3.491, -10.214], [-3.067, 2.46, -10.119], [-9.193, 2.3, -10.033], [-6.028, 2.329, -9.548], [-3.035, 0.576, -9.496], [-6.093, 0.45, -9.395], [-9.094, 0.482, -9.367], [-7.574, 4.644, -8.922], [-4.56, 4.778, -8.844], [-1.557, 4.705, -8.841], [-1.527, 0.671, -8.166], [-4.528, 0.613, -8.161], [-7.611, 0.597, -8.02], [-6.061, 4.821, -7.436], [-3.065, 4.834, -7.43], [-9.109, 4.824, -7.404], [-3.06, 2.91, -7.228], [-9.105, 2.919, -7.202], [-6.066, 2.955, -7.012], [-4.561, 1.938, -6.796], [-1.527, 1.99, -6.803], [-7.588, 1.974, -6.756], [-1.539, 5.157, -6.288], [-7.583, 5.195, -6.293], [-4.551, 5.223, -6.277], [-7.605, 1.462, -5.021], [-4.55, 1.461, -5.043], [-1.518, 1.498, -5.058], [-1.519, 4.751, -4.484], [-7.596, 4.751, -4.484], [-4.557, 4.751, -4.484], [-9.115, 3.757, -4.196], [-6.076, 3.757, -4.196], [-3.038, 3.757, -4.196], [-9.115, 1.848, -3.866], [-6.076, 1.848, -3.866], [-3.038, 1.848, -3.866], [-1.519, 6.085, -3.178], [-7.596, 6.085, -3.178], [-4.557, 6.085, -3.178], [-7.596, 2.013, -2.462], [-4.557, 2.013, -2.462], [-1.519, 2.013, -2.462], [-7.596, 0.123, -1.775], [-4.557, 0.123, -1.775], [-1.519, 0.123, -1.775], [-9.115, 4.341, -1.445], [-6.076, 4.341, -1.445], [-3.038, 4.341, -1.445], [-7.596, 3.348, -1.156], [-4.557, 3.348, -1.156], [-1.519, 3.348, -1.156], [-9.115, 0.476, -0.616], [-6.076, 0.476, -0.616], [-3.038, 0.476, -0.616], [-7.596, 2.88, 0.616], [-4.557, 2.88, 0.616], [-1.519, 2.88, 0.616], [-9.115, 0.008, 1.156], [-6.076, 0.008, 1.156], [-3.038, 0.008, 1.156], [-9.115, 5.143, 1.445], [-6.076, 5.143, 1.445], [-3.038, 5.143, 1.445], [-9.115, 3.233, 1.775], [-6.076, 3.233, 1.775], [-3.038, 3.233, 1.775], [-9.115, 1.343, 2.462], [-6.076, 1.343, 2.462], [-3.038, 1.343, 2.462], [-7.596, 3.399, 3.178], [-4.557, 3.399, 3.178], [-1.519, 3.399, 3.178], [-7.596, 1.509, 3.866], [-4.557, 1.509, 3.866], [-1.519, 1.509, 3.866], [-9.115, 5.727, 4.196], [-6.076, 5.727, 4.196], [-3.038, 5.727, 4.196], [-7.596, 4.734, 4.484], [-4.557, 4.734, 4.484], [-1.519, 4.734, 4.484], [-9.117, 1.858, 5.059], [-6.084, 1.896, 5.044], [-3.029, 1.894, 5.022], [-7.603, 4.262, 6.277], [-4.57, 4.289, 6.292], [-1.5, 4.329, 6.289], [-3.045, 1.383, 6.756], [-9.106, 1.367, 6.804], [-6.072, 1.418, 6.797], [-4.567, 0.401, 7.009], [-1.529, 0.438, 7.203], [-7.573, 0.446, 7.229], [-3.046, 4.662, 7.405], [-9.089, 4.65, 7.431], [-6.092, 4.663, 7.434], [-3.02, 2.761, 8.018], [-6.106, 2.744, 8.16], [-9.107, 2.685, 8.168], [-1.482, 4.78, 8.844], [-7.594, 4.706, 8.842], [-4.578, 4.84, 8.92], [-1.542, 2.874, 9.365], [-4.542, 2.908, 9.396], [-7.597, 2.781, 9.499], [-4.598, 1.029, 9.541], [-1.441, 1.057, 10.037], [-7.562, 0.895, 10.126], [-7.436, 5.995, 10.207], [-3.126, 0.132, 10.272], [-1.556, 5.92, 10.303], [-3.024, 3.198, 10.532], [-9.03, 3.144, 10.813], [-5.909, 3.102, 10.944], [-8.679, 3.726, 12.149], [-6.007, 2.324, 12.213], [-2.067, 5.37, 12.307], [-3.295, 0.688, 12.324], [-0.852, 1.714, 12.441], [-3.439, 3.218, 12.501], [-6.14, 4.788, 12.513], [-7.297, 0.197, 12.566], [-4.898, 1.099, 12.867], [-3.711, 5.64, 12.924], [-7.567, 2.595, 12.973], [-1.096, 4.141, 12.974], [-5.527, 0.122, 14.34], [-4.348, 4.685, 14.366], [-1.71, 3.161, 14.37], [-8.174, 1.652, 14.37], [-3.097, 1.005, 14.725], [-8.42, 4.093, 14.737], [-5.753, 2.566, 14.735], [-1.951, 5.624, 14.756], [-5.993, 5.01, 15.048], [-0.685, 1.937, 15.071], [-7.144, 0.412, 15.077], [-3.335, 3.458, 15.091], [-6.602, 4.068, 16.527], [-9.261, 5.598, 16.542], [-1.285, 1.002, 16.543], [-3.939, 2.53, 16.54], [-1.531, 3.448, 16.914], [-4.189, 4.98, 16.902], [-5.33, 0.385, 16.893], [-7.991, 1.92, 16.903], [-8.229, 4.371, 17.256], [-1.773, 5.904, 17.271], [-2.912, 1.306, 17.264], [-5.57, 2.84, 17.254], [-8.829, 3.439, 18.722], [-2.373, 4.97, 18.724], [-3.512, 0.376, 18.714], [-6.17, 1.906, 18.707], [-3.757, 2.831, 19.072], [-6.414, 4.363, 19.061], [-9.068, 5.891, 19.07], [-1.095, 1.298, 19.08], [-1.34, 3.742, 19.451], [-4.004, 5.281, 19.439], [-5.138, 0.68, 19.435], [-7.796, 2.212, 19.435]]}, "structure_relaxed_in_r2scan": {"lattice_angstrom": [[-1.519, 6.128, 0.0], [-9.115, 0.0, 0.0], [4.175, -1.745, 36.004]], "species": ["B", "B", "B", "B", "Zr", "Zr", "Zr", "Zr", "B", "B", "B", "B", "B", "B", "B", "B", "Zr", "Zr", "Zr", "Zr", "B", "B", "B", "B", "O", "O", "O", "Ga", "Ga", "Ga", "O", "O", "O", "Ga", "Ga", "Ga", "O", "O", "O", "O", "O", "O", "Ga", "Ga", "Ga", "O", "O", "O", "Ga", "Ga", "Ga", "O", "O", "O", "O", "O", "O", "Ga", "Ga", "Ga", "O", "O", "O", "Ga", "Ga", "Ga", "O", "O", "O", "O", "O", "O", "Ga", "Ga", "Ga", "O", "O", "O", "Ga", "Ga", "Ga", "O", "O", "O", "O", "O", "O", "Ga", "Ga", "Ga", "O", "O", "O", "Ga", "Ga", "Ga", "O", "O", "O", "O", "O", "O", "Ga", "Ga", "Ga", "O", "O", "O", "Ga", "Ga", "Ga", "O", "O", "O", "O", "O", "O", "Ga", "Ga", "Ga", "O", "O", "O", "Ga", "Ga", "Ga", "O", "O", "O", "O", "O", "O", "Ga", "Ga", "Ga", "O", "O", "O", "Ga", "Ga", "Ga", "O", "O", "O", "B", "B", "B", "B", "Zr", "Zr", "Zr", "Zr", "B", "B", "B", "B", "B", "B", "B", "B", "Zr", "Zr", "Zr", "Zr", "B", "B", "B", "B", "B", "B", "B", "B", "Zr", "Zr", "Zr", "Zr", "B", "B", "B", "B", "B", "B", "B", "B", "Zr", "Zr", "Zr", "Zr", "B", "B", "B", "B"], "cartesian_positions_angstrom": [[-8.813, 6.034, -15.104], [-3.484, 2.96, -15.087], [-0.828, 1.429, -15.079], [-6.151, 4.481, -15.058], [-1.093, 3.872, -14.759], [-4.877, 0.798, -14.732], [-3.722, 5.408, -14.739], [-7.527, 2.364, -14.738], [-2.452, 1.718, -14.383], [-8.913, 0.208, -14.381], [-7.799, 4.809, -14.374], [-5.104, 3.245, -14.346], [-1.93, 5.352, -12.981], [-3.059, 0.774, -12.982], [-8.433, 3.843, -12.956], [-5.734, 2.252, -12.889], [-3.332, 3.177, -12.614], [-5.997, 4.712, -12.516], [-7.199, 0.129, -12.528], [-0.64, 1.654, -12.429], [-7.332, 2.668, -12.322], [-10.063, 4.125, -12.32], [-4.591, 1.083, -12.197], [-3.442, 5.786, -12.163], [-4.72, 0.263, -10.942], [-1.604, 0.203, -10.789], [-7.61, 0.124, -10.51], [-1.477, 3.551, -10.285], [-7.5, 3.193, -10.263], [-4.713, 3.466, -10.215], [-3.06, 2.461, -10.054], [-9.184, 2.299, -9.989], [-6.032, 2.31, -9.52], [-3.041, 0.578, -9.509], [-6.097, 0.437, -9.407], [-9.098, 0.467, -9.385], [-7.571, 4.646, -8.872], [-4.564, 4.773, -8.821], [-1.554, 4.703, -8.811], [-1.527, 0.667, -8.147], [-4.526, 0.616, -8.143], [-7.62, 0.6, -8.002], [-6.063, 4.828, -7.446], [-3.068, 4.846, -7.435], [-9.108, 4.837, -7.408], [-3.059, 2.926, -7.157], [-9.108, 2.936, -7.139], [-6.067, 2.964, -6.969], [-4.565, 1.94, -6.803], [-1.526, 1.983, -6.805], [-7.588, 1.976, -6.76], [-1.54, 5.17, -6.268], [-7.584, 5.203, -6.271], [-4.553, 5.227, -6.258], [-7.603, 1.48, -5.005], [-4.552, 1.478, -5.027], [-1.518, 1.508, -5.038], [-1.519, 4.751, -4.484], [-7.596, 4.751, -4.484], [-4.557, 4.751, -4.484], [-9.115, 3.757, -4.196], [-6.076, 3.757, -4.196], [-3.038, 3.757, -4.196], [-9.115, 1.848, -3.866], [-6.076, 1.848, -3.866], [-3.038, 1.848, -3.866], [-1.519, 6.085, -3.178], [-7.596, 6.085, -3.178], [-4.557, 6.085, -3.178], [-7.596, 2.013, -2.462], [-4.557, 2.013, -2.462], [-1.519, 2.013, -2.462], [-7.596, 0.123, -1.775], [-4.557, 0.123, -1.775], [-1.519, 0.123, -1.775], [-9.115, 4.341, -1.445], [-6.076, 4.341, -1.445], [-3.038, 4.341, -1.445], [-7.596, 3.348, -1.156], [-4.557, 3.348, -1.156], [-1.519, 3.348, -1.156], [-9.115, 0.476, -0.616], [-6.076, 0.476, -0.616], [-3.038, 0.476, -0.616], [-7.596, 2.88, 0.616], [-4.557, 2.88, 0.616], [-1.519, 2.88, 0.616], [-9.115, 0.008, 1.156], [-6.076, 0.008, 1.156], [-3.038, 0.008, 1.156], [-9.115, 5.143, 1.445], [-6.076, 5.143, 1.445], [-3.038, 5.143, 1.445], [-9.115, 3.233, 1.775], [-6.076, 3.233, 1.775], [-3.038, 3.233, 1.775], [-9.115, 1.343, 2.462], [-6.076, 1.343, 2.462], [-3.038, 1.343, 2.462], [-7.596, 3.399, 3.178], [-4.557, 3.399, 3.178], [-1.519, 3.399, 3.178], [-7.596, 1.509, 3.866], [-4.557, 1.509, 3.866], [-1.519, 1.509, 3.866], [-9.115, 5.727, 4.196], [-6.076, 5.727, 4.196], [-3.038, 5.727, 4.196], [-7.596, 4.734, 4.484], [-4.557, 4.734, 4.484], [-1.519, 4.734, 4.484], [-9.116, 1.85, 5.038], [-6.082, 1.88, 5.027], [-3.03, 1.878, 5.005], [-7.598, 4.259, 6.258], [-4.567, 4.284, 6.271], [-1.495, 4.318, 6.269], [-3.044, 1.386, 6.761], [-9.106, 1.378, 6.806], [-6.067, 1.422, 6.803], [-4.564, 0.396, 6.968], [-1.524, 0.426, 7.139], [-7.573, 0.436, 7.158], [-3.043, 4.653, 7.408], [-9.083, 4.643, 7.434], [-6.087, 4.66, 7.445], [-3.01, 2.761, 8.002], [-6.104, 2.746, 8.142], [-9.103, 2.695, 8.147], [-1.479, 4.789, 8.812], [-7.585, 4.718, 8.82], [-4.578, 4.845, 8.87], [-1.532, 2.896, 9.383], [-4.532, 2.927, 9.408], [-7.587, 2.786, 9.508], [-4.595, 1.054, 9.518], [-1.443, 1.066, 9.988], [-7.566, 0.903, 10.056], [-7.432, 6.025, 10.213], [-3.128, 0.171, 10.262], [-1.554, 5.941, 10.285], [-3.018, 3.242, 10.509], [-9.022, 3.162, 10.789], [-5.908, 3.105, 10.939], [-8.702, 3.712, 12.161], [-6.034, 2.287, 12.195], [-2.08, 5.373, 12.319], [-3.292, 0.703, 12.322], [-0.869, 1.717, 12.427], [-3.424, 3.242, 12.528], [-6.146, 4.787, 12.514], [-7.292, 0.194, 12.612], [-4.89, 1.119, 12.887], [-3.71, 5.656, 12.955], [-7.564, 2.597, 12.981], [-1.098, 4.146, 12.979], [-5.52, 0.126, 14.344], [-4.344, 4.69, 14.374], [-1.71, 3.163, 14.381], [-8.172, 1.653, 14.382], [-3.097, 1.008, 14.738], [-8.42, 4.091, 14.738], [-5.746, 2.574, 14.73], [-1.935, 5.626, 14.757], [-5.992, 5.018, 15.057], [-0.681, 1.942, 15.077], [-7.14, 0.412, 15.086], [-3.33, 3.465, 15.103], [-6.607, 4.059, 16.54], [-9.27, 5.578, 16.551], [-1.293, 0.988, 16.554], [-3.95, 2.512, 16.549], [-1.536, 3.43, 16.93], [-4.195, 4.964, 16.914], [-5.335, 0.372, 16.909], [-7.992, 1.905, 16.912], [-8.234, 4.353, 17.272], [-1.778, 5.887, 17.278], [-2.917, 1.286, 17.275], [-5.573, 2.825, 17.264], [-8.848, 3.401, 18.731], [-2.395, 4.929, 18.738], [-3.532, 0.34, 18.728], [-6.19, 1.867, 18.725], [-3.773, 2.789, 19.089], [-6.432, 4.324, 19.073], [-9.091, 5.848, 19.091], [-1.114, 1.254, 19.094], [-1.361, 3.695, 19.463], [-4.019, 5.242, 19.454], [-5.156, 0.638, 19.449], [-7.813, 2.176, 19.452]]}}], "notes_on_the_results": {"notes": ["in cell 1 the two interfaces together hold much more O than the semiconductor's formula gives, as the search could add and remove atoms; a real contact with less O to draw on could have another barrier", "at electron barriers under 0.31 eV the Fermi level is inside r²SCAN's own conduction band, whose electrons may hold the barrier up", "a negative interface energy may mean that the two crystals gain by reacting, or may come from where a free chemical potential was put in its range. The barrier is that of the arrangements found, and another search could give a different one", "the search could add or remove atoms at the chemical potentials given, as if from a reservoir, and the interface energy includes what that gained; had the two crystals been their only source, with pure elements left over, the same cells would give 2.41 J/m², or less if those elements reacted in turn", "the valence edge is the highest level on the k-mesh, without spin–orbit coupling, so the gap and the hole barrier may be a little over this method's converged values"]}, "run_times": ["structure search with the learned potential PET-MAD, 4 runs (191 to 281 atoms): 797 to 1,277 s each on 16 vCPUs (AMD EPYC, Intel Xeon).", "r²SCAN relaxation, 2 runs (192 to 281 atoms): 194 to 515 s each on 16 vCPUs (Intel Xeon).", "r²SCAN single point (281 atoms): 1,441 s on 60 vCPUs (Intel Xeon).", "r²SCAN single point (192 atoms): 292 s on 16 vCPUs (Intel Xeon)."]}